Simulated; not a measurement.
{"formula": "ZnSe", "space_group": "F-43m", "property": "the optical frequencies, with the atoms that move in each", "method": {"name": "lattice dynamics at Γ, starting from the crystal as relaxed in AM05", "program": "VASP 6.6.1", "run_in": "AM05", "as_run": ["VASP calculated the vibrations at Γ from displacements in AM05, for the relaxed crystal."], "in_general": "The harmonic frequencies at the zone centre of the primitive cell are calculated in the ground state's own method and magnetic order, for a metal or an insulator. They leave out the longitudinal shift, anharmonicity and the rest of the zone, so they can't show that a crystal is stable. Against 15 or more crystals' measurements, r²SCAN's and HSE06's highest frequency was typically 2 or 3% off, more if soft. Our DFT code gives the force constants, or VASP the forces on displaced atoms, from which our own scripts take them. The scripts impose the crystal's symmetry and the acoustic sum rule, and find the modes."}, "notes": ["VASP calculated the vibrations at Γ from displacements in AM05, for the relaxed crystal."], "values": {"lowest_optical_vibration_at_Γ_in_cm⁻¹": 205, "highest_vibration_at_Γ_without_the_longitudinal_shift_in_cm⁻¹": 205}, "structure": {"cell": {"a": 5.654}, "sites": [["Zn", "4a", 0, 0, 0], ["Se", "4c", 0.25, 0.25, 0.25]], "relaxed_in": "AM05", "starting_structure": "a measured one from the Crystallography Open Database"}, "notes_on_the_results": {"notes": ["Optical vibrations at Γ in cm⁻¹: 205 (×3). Its kinetic energy is 55% Zn and 45% Se. In a polar crystal these are the transverse frequencies.", "Each element's frequency in cm⁻¹, if one of its atoms moved in every primitive cell, all in step, with the other atoms held, as a root mean square over sites and directions: Zn 151 and Se 138. That leaves out the forces between an atom and its own copies, the nearest 4.0 Å away, so an atom that moved alone could be far faster. The root mean square of all the frequencies at Γ, with the three acoustic ones as zero, is 145 cm⁻¹."]}, "run_times": {"this_calculation": ["VASP, AM05 forces in one displaced cell for Γ phonons, 2 runs (2 atoms, 8×8×8 k-mesh): 18 to 19 s each on 16 vCPUs (AMD EPYC)."]}}